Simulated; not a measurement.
{"formula": "Y3MgAl8", "space_group": "R3m", "property": "electric field gradients and quadrupole couplings", "method": {"name": "r²SCAN", "program": "dft", "known_error": "In our tests on 74 crystals, 83 quadrupole couplings of various elements lay typically 10% from the measured ones, and within 25% four times in five, though small ones can be far off."}, "notes": ["The gradients are for atoms at rest. Vzz is the tensor's principal value of largest size. A coupling is the size of eQVzz/h, for the isotope's tabulated quadrupole moment Q (Stone, IAEA, INDC(NDS)-0833, 2021). A site's number counts its element's sites in the structure's order."], "caution": "Some of these results are doubtful; see the notes after them.", "structure": {"cell": {"a": 5.526, "c": 26.926}, "sites": [["Y", "3a", 0, 0, 0], ["Y", "3a", 0, 0, 0.1275], ["Y", "3a", 0, 0, 0.504], ["Mg", "3a", 0, 0, 0.6276], ["Al", "3a", 0, 0, 0.314], ["Al", "3a", 0, 0, 0.8145], ["Al", "9b", 0.1662, 0.8338, 0.3974], ["Al", "9b", 0.1676, 0.8324, 0.8977]], "relaxed_in": "r²SCAN", "starting_structure": "a calculated one from the Alexandria database"}, "values": {"sites": {"Y1": {"Vzz_1e21_V_per_m2": -1.36, "asymmetry": 0.0}, "Y2": {"Vzz_1e21_V_per_m2": -0.63, "asymmetry": 0.0}, "Y3": {"Vzz_1e21_V_per_m2": 1.81, "asymmetry": 0.0}, "Mg": {"Vzz_1e21_V_per_m2": -0.08, "asymmetry": 0.0, "isotope": "25Mg", "quadrupole_coupling_size_MHz": 0.4, "highest_NQR_line_MHz": 0.12}, "Al1": {"Vzz_1e21_V_per_m2": -0.1, "asymmetry": 0.0, "Vzz_axis": "along c", "isotope": "27Al", "quadrupole_coupling_size_MHz": 0.361, "highest_NQR_line_MHz": 0.108}, "Al2": {"Vzz_1e21_V_per_m2": 1.31, "asymmetry": 0.0, "Vzz_axis": "along c", "isotope": "27Al", "quadrupole_coupling_size_MHz": 4.63, "highest_NQR_line_MHz": 1.39}, "Al3": {"Vzz_1e21_V_per_m2": -0.93, "asymmetry": 0.56, "Vzz_axis": "at right angles to c", "isotope": "27Al", "quadrupole_coupling_size_MHz": 3.31, "highest_NQR_line_MHz": 0.943}, "Al4": {"Vzz_1e21_V_per_m2": -0.84, "asymmetry": 0.5, "Vzz_axis": "at 61° to its shortest bond (to Al)", "isotope": "27Al", "quadrupole_coupling_size_MHz": 3.0, "highest_NQR_line_MHz": 0.859}}}, "ground_state": {"method": "r²SCAN", "program": "dft", "energy_above_hull_meV_per_atom": 23, "magnetic_order": "none"}, "notes_on_the_results": {"notes": ["At Al1, a coarser mesh of k-points changes the gradient by 10%.", "By Löwdin's projections, Al2's p orbital along the axis of Vzz holds 0.65 electrons, and the two across it 0.83 each on average; Al3's p orbital along the axis of Vzz holds 0.85 electrons, and the two across it 0.76 each on average; Al4's p orbital along the axis of Vzz holds 0.86 electrons, and the two across it 0.77 each on average. These counts move charge from anions to cations, so they compare only between sites with like neighbours, and to about 0.03 electron. In our tests an imbalance of under 0.2 electron followed the gradient poorly.", "At Y1, Y2, Y3 and Mg, a coarser mesh of k-points may change the gradient by up to a quarter, or by 0.04 × 10²¹ V/m² where it is small."]}, "run_times": {"this_property": ["r²SCAN single point with electric field gradients (12 atoms, 864 k-points): 11 s on 16 vCPUs (AMD EPYC).", "r²SCAN single point with electric field gradients (12 atoms, 392 k-points): 19 s on 4 vCPUs (AMD EPYC).", "r²SCAN single point (12 atoms, 392 k-points): 27 s on 4 vCPUs (AMD EPYC).", "Together these used 6.0 vCPU-minutes."]}}